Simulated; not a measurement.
{"formula": "TiNbB2", "space_group": "Amm2", "property": "orbital make-up of the electronic states", "method": {"name": "r²SCAN, with Löwdin's projections of the states", "program": "our DFT code", "known_error": "In our tests on 61 crystals, our DFT code and VASP agreed within 0.05 eV on a centre and 1 point on a share nine times in ten, but another choice of orbitals often changes a share by 10 to 60% of itself, and typically moves a centre by 0.1 eV, or by 0.3 for an early metal's d and 0.7 for a metal's p."}, "notes": ["Our DFT code projects the states on free atoms' orbitals, made orthogonal by Löwdin's method, and our own script averages over energy, so counts and shares are approximate.", "A shell's centre is the mean energy of the middle 80% of its filled states, over all its element's atoms, and its marks are the means around their 10% and 90% points. Its count includes its share of the bonds, so a formally empty shell has one too.", "Energies are from the Fermi level, and states are counted down to −17 eV. A shell may have gaps between its marks, so its centre is a mean and needn't be a level. Weight in a distant band can pull a mark far out, and the centre too.", "Densities of states are of both spins, and are converged to about 5%, except beside narrow peaks and in dips. Those at the Fermi level are averaged over about 0.1 eV, so beside a steep edge they take in its tail.", "The rest of the states lies in shells that aren't named, such as most elements' outer s, or in no orbital, as between the atoms. Most metals' empty p shells aren't projected on, so their neighbours' counts and shares take in part of that weight."], "structure": {"cell": {"a": 3.095, "b": 3.286, "c": 8.648}, "sites": [["Ti", "2a", 0, 0, 0], ["Nb", "2b", 0.5, 0, 0.2905], ["B", "2a", 0, 0, 0.7012], ["B", "2b", 0.5, 0, 0.5861]], "relaxed_in": "r²SCAN", "starting_structure": "a calculated one from the Materials Project"}, "values": {"filled_shells": {"Ti 3d": {"electrons_per_atom": 2.8, "centre_eV": -1.86, "lower_mark_eV": -5.4, "upper_mark_eV": -0.4}, "Nb 4d": {"electrons_per_atom": 4.1, "centre_eV": -2.55, "lower_mark_eV": -6.6, "upper_mark_eV": -0.6}, "B 2p": {"electrons_per_atom": 2.6, "centre_eV": -3.67, "lower_mark_eV": -7.8, "upper_mark_eV": -1.4}}, "states_at_the_fermi_level_per_eV_per_atom": 0.4, "mean_states_per_eV_per_atom_in_ranges_from_the_fermi_level": {"−1.5 to 0 eV": 0.55, "−0.3 to 0 eV": 0.4, "0 to 0.3 eV": 0.35, "0 to 1.5 eV": 0.29}, "shares_at_the_fermi_level_percent": {"Ti 3d": 47, "Nb 4d": 40, "B 2p": 9, "the rest": 4}, "states_at_the_fermi_level_per_eV_per_atom_of_its_element": {"Ti 3d": 0.75, "Nb 4d": 0.63, "B 2p": 0.075}}, "ground_state": {"method": "r²SCAN", "program": "our DFT code", "energy_above_hull_meV_per_atom": 0, "magnetic_order": "none"}, "notes_on_the_results": {"notes": ["Within 1.5 eV of the Fermi level the density of states, per eV and atom and averaged over about 0.1 eV, is highest (0.80) at −0.90 eV. It stays above half of that from −1.23 to −0.33 eV. Within 1.5 eV of the Fermi level it is lowest (0.17) at +0.75 eV."]}, "run_times": {"this_property": ["Our DFT code, r²SCAN single point with density of states (4 atoms, 1,584 k-points, 21×21×21 k-mesh for the density of states): 16 s on 16 vCPUs (AMD EPYC)."]}}